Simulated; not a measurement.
{"formula": "LiTl2SbO6", "space_group": "R3", "property": "Bader charges", "method": {"name": "r²SCAN, with Bader's analysis of the density", "program": "our DFT code", "known_error": "In our tests on over 100 crystals, our DFT code's and VASP's mean charges of an element differed by 0.01 e in the median, and by about 0.3 e at most, in perchlorates, where our DFT code's match a calculation with all the electrons."}, "notes": ["A Bader charge is not an oxidation state: in a salt it's usually smaller, and in an alloy it also counts how the atoms share the space.", "Our own script averages the atoms' charges, and gives any maximum of the density on a bond between two like atoms of a non-metal or metalloid to those atoms.", "The values leave out spin–orbit coupling.", "The remaining notes are on the crystal's structure and ground state.", "The gap in r²SCAN is typically 20 to 30% too narrow, by our tests."], "values": {"mean_charges_e": {"Li": 0.92, "Tl": 1.63, "Sb": 3.0, "O": -1.2}, "mean_basin_volumes_Å3": {"Li": 3.3, "Tl": 16.1, "Sb": 9.0, "O": 13.4}}, "structure": {"cell": {"a": 5.495, "c": 14.312}, "sites": [["Li", "3a", 0, 0, 0], ["Tl", "3a", 0, 0, 0.2307], ["Tl", "3a", 0, 0, 0.7342], ["Sb", "3a", 0, 0, 0.5156], ["O", "9b", 0.0301, 0.7311, 0.6044], ["O", "9b", 0.0518, 0.3373, 0.1106]], "relaxed_in": "r²SCAN", "starting_structure": "a calculated one from the Alexandria database"}, "ground_state": {"method": "r²SCAN", "program": "our DFT code", "energy_above_hull_meV_per_atom": 29, "magnetic_order": "none"}, "run_times": {"this_property": ["Our DFT code, r²SCAN single point with Bader charges (10 atoms, 7×7×7 k-mesh): 31 s on 4 vCPUs (Intel Xeon)."]}}